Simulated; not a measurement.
{"formula": "W3MoTe4Se4", "space_group": "P3m1", "property": "electric field gradients and quadrupole couplings", "method": {"name": "r²SCAN+rVV10", "program": "dft", "known_error": "In our tests on 74 crystals, 83 quadrupole couplings of various elements lay typically 10% from the measured ones, and within 25% four times in five, though small ones can be far off."}, "notes": ["The gradients are for atoms at rest. Vzz is the tensor's principal value of largest size. A coupling is the size of eQVzz/h, for the isotope's tabulated quadrupole moment Q (Stone, IAEA, INDC(NDS)-0833, 2021). A site's number counts its element's sites in the structure's order.", "Spin–orbit coupling is left out, which can move the gradients at and beside W and Te. In our tests it moved some heavy elements' by next to nothing, and Bi's in Bi₂Se₃ by over half.", "We haven't compared a gradient at W1, W2 and W3 with measurement, so the known error doesn't cover it.", "The remaining notes are on the crystal's structure and ground state.", "Without spin–orbit coupling, a narrow gap in r²SCAN+rVV10 of a compound of Sb, Te, Hg or Tl can be too wide as well as too narrow.", "With spin–orbit coupling a gap in r²SCAN+rVV10 is usually too narrow, so it needn't be nearer the real one than the gap without."], "structure": {"cell": {"a": 3.412, "c": 27.417}, "sites": [["W", "1a", 0, 0, 0], ["W", "1a", 0, 0, 0.4862], ["W", "1b", "1/3", "2/3", 0.2363], ["Mo", "1b", "1/3", "2/3", 0.75], ["Te", "1a", 0, 0, 0.6828], ["Te", "1a", 0, 0, 0.8173], ["Te", "1b", "1/3", "2/3", 0.4187], ["Te", "1b", "1/3", "2/3", 0.5537], ["Se", "1a", 0, 0, 0.1769], ["Se", "1a", 0, 0, 0.2956], ["Se", "1b", "1/3", "2/3", 0.0593], ["Se", "1b", "1/3", "2/3", 0.9406]], "relaxed_in": "r²SCAN+rVV10", "starting_structure": "a calculated one from the Alexandria database"}, "values": {"sites": {"W1": {"Vzz_1e21_V_per_m2": -20.3, "asymmetry": 0.0}, "W2": {"Vzz_1e21_V_per_m2": -14.1, "asymmetry": 0.0}, "W3": {"Vzz_1e21_V_per_m2": -20.3, "asymmetry": 0.0}, "Mo": {"Vzz_1e21_V_per_m2": -4.43, "asymmetry": 0.0, "Vzz_axis": "along c", "isotope": "95Mo", "quadrupole_coupling_size_MHz": 2.36, "highest_NQR_line_MHz": 0.707}, "Te1": {"Vzz_1e21_V_per_m2": -19.3, "asymmetry": 0.0}, "Te2": {"Vzz_1e21_V_per_m2": -19.7, "asymmetry": 0.0}, "Te3": {"Vzz_1e21_V_per_m2": -15.3, "asymmetry": 0.0}, "Te4": {"Vzz_1e21_V_per_m2": -14.9, "asymmetry": 0.0}, "Se1": {"Vzz_1e21_V_per_m2": -10.3, "asymmetry": 0.0}, "Se2": {"Vzz_1e21_V_per_m2": -10.0, "asymmetry": 0.0}, "Se3": {"Vzz_1e21_V_per_m2": -10.3, "asymmetry": 0.0}, "Se4": {"Vzz_1e21_V_per_m2": -10.0, "asymmetry": 0.0}}}, "ground_state": {"method": "r²SCAN+rVV10", "program": "dft", "energy_above_hull_meV_per_atom": 42, "magnetic_order": "none"}, "notes_on_the_results": {"notes": ["By Löwdin's projections, Mo's d orbitals hold 5.51 electrons, and dxy + dx²−y² − (dxz + dyz)/2 − dz² is +0.05, with z along the axis of Vzz. These counts move charge from anions to cations, so they compare only between sites with like neighbours, and to about 0.03 electron. A positive imbalance makes Vzz more positive, but uneven p orbitals, which aren't counted, often outweigh it."]}, "run_times": {"this_property": ["r²SCAN+rVV10 single point with electric field gradients (12 atoms, 144 k-points): 37 s on 4 vCPUs (AMD EPYC).", "r²SCAN+rVV10 single point (12 atoms, 144 k-points): 45 s on 4 vCPUs (AMD EPYC).", "Together these used 5.5 vCPU-minutes."]}}